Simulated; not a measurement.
{"formula": "K3Ag(SO4)2", "space_group": "P-3m1", "property": "Bader charges", "method": {"name": "r²SCAN, with Bader's analysis of the density", "program": "our DFT code", "known_error": "In our tests on over 100 crystals, our DFT code's and VASP's mean charges of an element differed by 0.01 e in the median, and by about 0.3 e at most, in perchlorates, where our DFT code's match a calculation with all the electrons."}, "notes": ["A Bader charge is not an oxidation state: in a salt it's usually smaller, and in an alloy it also counts how the atoms share the space.", "Our own script averages the atoms' charges, and gives any maximum of the density on a bond between two like atoms of a non-metal or metalloid to those atoms.", "The remaining notes are on the crystal's structure and ground state.", "r²SCAN puts Cu's and Ag's filled d levels too high, so such a compound's gap is typically 0.8 to 1.5 eV too narrow, and can close."], "structure": {"cell": {"a": 5.709, "c": 7.393}, "sites": [["K", "1a", 0, 0, 0], ["K", "2d", "1/3", "2/3", 0.3297], ["Ag", "1b", 0, 0, 0.5], ["S", "2d", "1/3", "2/3", 0.7803], ["O", "2d", "1/3", "2/3", 0.978], ["O", "6i", 0.192, 0.808, 0.7094]], "relaxed_in": "r²SCAN", "starting_structure": "a calculated one, made by putting other elements into a structure from the Materials Project or the Crystallography Open Database and relaxing it with the learned potential PET-OMat"}, "values": {"mean_charges_e": {"K": 0.89, "Ag": 0.79, "S": 4.04, "O": -1.44}, "mean_basin_volumes_Å3": {"K": 18.8, "Ag": 18.1, "S": 3.5, "O": 15.9}}, "ground_state": {"method": "r²SCAN", "program": "our DFT code", "energy_above_hull_meV_per_atom": 19, "magnetic_order": "none"}, "run_times": {"this_property": ["Our DFT code, r²SCAN single point with Bader charges (14 atoms, 240 k-points): 16 s on 4 vCPUs (Intel Xeon)."]}}